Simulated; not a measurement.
{"formula": "KCrSnTe3", "space_group": "P2_1/m", "property": "orbital make-up of the electronic states", "method": {"name": "r²SCAN+rVV10, with Löwdin's projections of the states", "program": "our DFT code", "known_error": "In our tests on 61 crystals, our DFT code and VASP agreed within 0.05 eV on a centre and 1 point on a share nine times in ten, but another choice of orbitals often changes a share by 10 to 60% of itself, and typically moves a centre by 0.1 eV, or by 0.3 for an early metal's d and 0.7 for a metal's p."}, "notes": ["Our DFT code projects the states on free atoms' orbitals, made orthogonal by Löwdin's method, and our own script averages over energy, so counts and shares are approximate.", "A shell's centre is the mean energy of the middle 80% of its filled states, over all its element's atoms, and its marks are the means around their 10% and 90% points. Its count includes its share of the bonds, so a formally empty shell has one too.", "Energies are from the valence-band top, and states are counted down to −17 eV. A shell may have gaps between its marks, so its centre is a mean and needn't be a level. Weight in a distant band can pull a mark far out, and the centre too.", "The shares of the highest filled and the lowest empty state are means over any states that are degenerate with them. Those within 0.3 eV can differ, since a flatter band nearby can outweigh that state.", "The rest of the states lies in shells that aren't named, such as most elements' outer s, or in no orbital, as between the atoms. Most metals' empty p shells aren't projected on, so their neighbours' counts and shares take in part of that weight.", "These states are calculated without spin–orbit coupling, which would split Sn 5p and Te 5p.", "The remaining notes are on the crystal's structure and ground state.", "Without a U, the gap in r²SCAN+rVV10 of a compound with moments on an open d shell can be several times too narrow.", "With spin–orbit coupling a gap in r²SCAN+rVV10 is usually too narrow, so it needn't be nearer the real one than the gap without.", "r²SCAN+rVV10 can choose the wrong magnetic order, or give one to a crystal that really has none."], "caution": "The crystal's structure or ground state is in some doubt; see the notes after the results.", "values": {"filled_shells": {"K 3p": {"electrons_per_atom": 6.0, "centre_eV": -14.7, "lower_mark_eV": -14.8, "upper_mark_eV": -14.6}, "Cr 3d": {"electrons_per_atom": 4.8, "centre_eV": -2.3, "lower_mark_eV": -3.9, "upper_mark_eV": -1.4}, "Sn 5s": {"electrons_per_atom": 1.7, "centre_eV": -6.53, "lower_mark_eV": -10.3, "upper_mark_eV": -1.6}, "Sn 5p": {"electrons_per_atom": 2.1, "centre_eV": null, "lower_mark_eV": null, "upper_mark_eV": -1.2}, "Te 5s": {"electrons_per_atom": 1.8, "centre_eV": -11.18, "lower_mark_eV": -12.1, "upper_mark_eV": -8.6}, "Te 5p": {"electrons_per_atom": 4.6, "centre_eV": -2.62, "lower_mark_eV": -4.6, "upper_mark_eV": -1.0}}, "shares_within_0.3_eV_of_the_valence_band_top_percent": {"Te 5p": 81, "Sn 5p": 9, "Sn 5s": 3, "Cr 3d": 3, "Te 5s": 1, "the rest": 3}, "shares_within_0.3_eV_of_the_conduction_band_bottom_percent": {"Te 5p": 41, "Cr 3d": 36, "Sn 5p": 10, "Te 5s": 4, "Sn 5s": 2, "the rest": 7}, "shares_of_the_highest_filled_state_percent": {"Te 5p": 85, "Sn 5p": 9, "Sn 5s": 2, "Te 5s": 1, "the rest": 4}, "shares_of_the_lowest_empty_state_percent": {"Te 5p": 42, "Cr 3d": 41, "Sn 5p": 7, "Sn 5s": 2, "Te 5s": 2, "the rest": 7}}, "structure": {"cell": {"a": 8.103, "b": 4.191, "c": 11.833, "beta": 105.17}, "sites": [["K", "2e", 0.0511, 0.25, 0.1676], ["Cr", "2e", 0.553, 0.25, 0.1515], ["Sn", "2e", 0.3604, 0.25, 0.5398], ["Te", "2e", 0.2987, 0.25, 0.9438], ["Te", "2e", 0.6087, 0.25, 0.764], ["Te", "2e", 0.8115, 0.25, 0.3653]], "relaxed_in": "r²SCAN+rVV10", "starting_structure": "a calculated one from the Alexandria database"}, "ground_state": {"method": "r²SCAN+rVV10", "program": "our DFT code", "energy_above_hull_meV_per_atom": 29, "magnetic_order": "antiferromagnetic"}, "notes_on_the_results": {"notes": ["Part of Sn 5p lies far down, among the s bands, which pull its lower mark down to −10.3 eV, and can pull its centre too, which comes out at −3.55 eV, so neither is given as a value.", "The highest energy at which K 3p holds most of the states is −14.62 eV, and the next band begins 2.05 eV above that.", "The remaining notes are on the crystal's structure and ground state.", "The ground state's band edges weren't searched for again with spin–orbit coupling, so its gap with that may be too wide."]}, "run_times": {"this_property": ["Our DFT code, r²SCAN+rVV10 single point with density of states (24 atoms, 63 k-points, 260-point k-mesh for the density of states, spin-polarised): 7.1 min on 16 vCPUs (Intel Xeon)."]}}